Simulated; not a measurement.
{"formula": "CoCl2", "space_group": "R-3m", "property": "an error bar on a formation energy", "method": {"name": "BEEF-vdW's ensemble, starting from the crystal as relaxed in r²SCAN+U+rVV10 (U = 2.3 eV on Co)", "program": "VASP 6.6.1", "settings": {"compare": "elements"}, "run_in": "BEEF-vdW", "as_run": ["Energies in BEEF-vdW, by VASP. Each spread is one standard deviation over its ensemble of functionals, with the structures and densities held.", "The crystal was relaxed again in BEEF-vdW, from its ground state's magnetic order, and its volume grew by 8.0%."], "by_quantity": ["formation energy: BEEF-vdW, with its ensemble's spread"], "in_general": "The crystal, its elements and competing phases are relaxed in BEEF-vdW, which has an ensemble of variants (Wellendorff et al., 2012). All variants are GGAs with the same dispersion, so their spread misses shared errors. Of our 124 nonmagnetic compounds, 65% had a measured enthalpy within one spread. BEEF-vdW's formation enthalpies averaged 0.18 eV per atom too shallow for insulators, 0.12 for carbides, nitrides and borides, and about right for intermetallics. VASP gives the energies, their parts, forces and stresses, and ASE makes the ensemble's members from the parts. Our own scripts step the structures to their minima, take differences between phases, and work out the members' spread and shares."}, "notes": ["Energies in BEEF-vdW, by VASP. Each spread is one standard deviation over its ensemble of functionals, with the structures and densities held.", "It wasn't set against any competing phase.", "BEEF-vdW is run without the Hubbard U that the ground state had on Co, so a partly filled shell's gap may shrink or close.", "All the ensemble's functionals are GGAs, so its spread leaves out what a U or exact exchange would do to d or f electrons with moments. Our 124 test compounds had no moments."], "values": {"formation_energy_in_BEEF-vdW_in_eV_per_atom": -0.744, "spread_of_the_formation_energy_over_BEEF-vdW's_ensemble_in_eV_per_atom": 0.206}, "structure": {"cell": {"a": 3.555, "c": 17.177}, "sites": [["Co", "3a", 0, 0, 0], ["Cl", "6c", 0, 0, 0.2559]], "relaxed_in": "r²SCAN+U+rVV10 (U = 2.3 eV on Co)", "starting_structure": "a measured one from the Crystallography Open Database"}, "notes_on_the_results": {"notes": ["The crystal was relaxed again in BEEF-vdW, from its ground state's magnetic order, and its volume grew by 8.0%.", "Formation energy: −0.744 eV per atom, with a spread of 0.206, from ferromagnetic hcp Co (space group P6_3/mmc) and Cl₂ molecules."], "on_the_method": {"uncertainty_of_the_calculation": {"formation energy": "0.21 eV per atom"}}}, "run_times": {"this_calculation": ["VASP, BEEF-vdW single point, 2 runs (6 atoms, spin-polarised): 31 s (49 k-points, light settings) and 81 s (128 k-points) on 16 vCPUs (AMD EPYC).", "The learned potential PET-OMat, finite-difference Hessian to precondition DFT's relaxation, 2 runs (6 atoms): 7 to 9 s each on 4 vCPUs (AMD EPYC).", "VASP, BEEF-vdW relaxation, 2 runs (6 atoms, spin-polarised): 2.4 min (128 k-points, 3 steps) and 3.9 min (100 k-points, 5 steps) on 16 vCPUs.", "VASP, BEEF-vdW single point with its error ensemble, 3 runs: from 63 s (2 atoms, 5,733 k-points, spin-polarised) to 2.6 min (2 atoms, 1 k-point) on 16 vCPUs, summing to 5.0 min.", "Together these used 3.5 vCPU-hours."]}}